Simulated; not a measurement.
{"formula": "CrNpO4(OH)2", "space_group": "P-1", "property": "relaxed structure and formation energy", "method": {"name": "r²SCAN", "program": "dft", "known_error": "On compounds of Pa to Cm in our tests, with or without rVV10, it missed over 50 measured formation enthalpies by 0.07 to 0.08 eV per atom and 147 volumes by 2.2% on average."}, "notes": ["A learned potential took the relaxation's first steps, and DFT finished it. No distortion of lower symmetry was looked for, except any that an order of spins or orbitals brings, so the crystal may be unstable against one.", "The values with spin–orbit coupling rest on a further run, with no atom moved and the spins started along c. All the others leave it out. With Pa to Cm we haven't tested the coupling's effect on the formation energy against measurement, and it can differ much between functionals and between programs.", "The hull is built from a list of measured and predicted phases of these elements, in the same method. Most of those were relaxed by a learned potential and then loosely by DFT, which in a few left the potential's cell as it was.", "In our tests the cohesive energies of 22 transition metals missed by 0.4 eV per atom on average, and a compound carries its elements' errors in proportion.", "In our tests the cohesive energies of Th to Cm missed by up to 1 eV per atom.", "The formation energy leaves out zero-point energy, which matters with so much hydrogen.", "A label such as O1 counts that element's sites, in the structure's order.", "Our list of phases has no other structure of this formula, so none was compared.", "A partly filled 5f shell has several states in r²SCAN, and a calculation can end in one that is up to 0.1 eV per atom above the lowest, with another gap and another ranking of the magnetic orders.", "The moments on neptunium are the spins alone, without the orbital moment, which opposes the spin and is usually as large or larger. The real moments on neptunium, and their order, may be quite different, or they may vanish.", "Neptunium has no stable isotope, so this crystal is radioactive.", "Its two gaps alone don't show whether spin–orbit coupling has inverted the bands.", "r²SCAN can choose the wrong magnetic order, or give one to a crystal that really has none."], "caution": "Some of these results are doubtful; see the notes after them.", "structure": {"cell": {"a": 4.922, "b": 5.082, "c": 5.397, "alpha": 63.33, "beta": 89.59, "gamma": 63.52}, "sites": [["Cr", "1a", 0, 0, 0], ["Np", "1f", 0.5, 0, 0.5], ["O", "2i", 0.0775, 0.5365, 0.2307], ["O", "2i", 0.2565, 0.8641, 0.7528], ["O", "2i", 0.3654, 0.8789, 0.253], ["H", "2i", 0.1124, 0.4751, 0.7863]], "relaxed_in": "r²SCAN", "before_relaxation": {"source": "a calculated one from the Alexandria database", "space_group": "P-1", "cell": {"a": 5.119, "b": 5.272, "c": 5.498, "alpha": 62.67, "beta": 89.76, "gamma": 63.31}, "sites": [["Cr", "1a", 0, 0, 0], ["Np", "1f", 0.5, 0, 0.5], ["O", "2i", 0.0935, 0.5317, 0.231], ["O", "2i", 0.2557, 0.8829, 0.746], ["O", "2i", 0.3592, 0.8904, 0.2575], ["H", "2i", 0.0926, 0.4771, 0.7824]]}}, "values": {"formation_energy_eV_per_atom": -2.059, "energy_above_hull_meV_per_atom": 98, "cohesive_energy_eV_per_atom": 5.02, "band_gap_eV": 0.08, "gap_is_direct": false, "least_direct_gap_eV": 0.09, "density_g_per_cm3": 6.14, "volume_Å3_per_atom": 10.48, "magnetic_order": "ferromagnetic", "kind_of_order_is_decided_in_this_method": false, "net_moment_μB_per_formula_unit": 3.0, "formation_energy_with_spin_orbit_eV_per_atom": -2.093, "band_gap_with_spin_orbit_eV": 0.05, "dimensions_of_bonding": 3, "is_polar": false, "nearest_neighbours_Å": {"O–H": 0.97, "Np–O": 1.91, "Cr–O": 1.94}, "neighbours": {"Cr": "6 O (2 at 1.94, 2 at 1.95 and 2 at 1.97 Å) [CrO₆ octahedron]", "Np": "6 O (2 at 1.91, 2 at 1.93 and 2 at 2.30 Å) [NpO₆ octahedron, uneven bonds]", "O1": "1 H at 0.97 Å, 1 Cr at 1.95 Å and 1 Np at 2.30 Å", "O2": "1 Np at 1.91 Å and 1 Cr at 1.97 Å", "O3": "1 Np at 1.93 Å and 1 Cr at 1.94 Å", "H": "1 O at 0.97 Å, facing 1 O at 2.32 Å (O–H···O 138°)"}, "shortest_distances_of_other_pairs_Å": {"Cr–Np": 3.64}, "lowest_mixture_of_other_formulas": [{"formula": "NpO3", "space_group": "I4/mcm", "share_of_atoms": 0.4, "formation_energy_eV_per_atom": -2.971, "structure_is_by_analogy": true}, {"formula": "CrO2", "space_group": "P4_2/mnm", "share_of_atoms": 0.3, "formation_energy_eV_per_atom": -2.185, "structure_is_from": "the Materials Project"}, {"formula": "H2O", "space_group": "Cmc2_1", "share_of_atoms": 0.3, "formation_energy_eV_per_atom": -1.045, "structure_is_from": "the Materials Project"}], "energy_above_that_mixture_meV_per_atom": 98}, "notes_on_the_results": {"notes": ["Through its 6 O, Cr shares corners with 6 Np. Through its 6 O, Np shares corners with 6 Cr.", "The formation energy is relative to antiferromagnetic bcc Cr, α-Np, O₂ molecules and H₂ molecules.", "The magnetic order is undecided, since the lowest states are too close to rank with confidence.", "The gap depends on the order: in r²SCAN and on the same k-points, another state, with opposed spins and no net moment, has a gap of 0.29 eV.", "The band gap is indirect, from the zone-boundary point k = (0, 0.5, 0) to the zone-boundary point k = (0.5, 0.5, 0.5). Both edges of the gap belong to the majority spin. The least direct gap within one spin lies at the zone-boundary point k = (0, 0.5, 0). r²SCAN puts the filled 5f levels of neptunium too high and the empty ones too low, so the real gap may be much wider than r²SCAN's, as it was by 1.5 to 2 eV in our tests of three dioxides. Here k is in the reciprocal axes of the conventional cell."]}, "run_times": {"relaxation_and_ground_state": ["The learned potential PET-OMat, first guess at the structure, which DFT may not use (10 atoms): 8 s on 4 vCPUs (AMD EPYC).", "r²SCAN single point, 2 runs (10 atoms): 41 s (294 k-points, light settings) and 57 s (80 k-points, spin-polarised) on 4 vCPUs (Intel Xeon).", "r²SCAN single point, 29 runs (spin-polarised): from 8 s (10 atoms, 280 k-points, light settings) to 3.4 min (40 atoms, 240 k-points) on 16 vCPUs, summing to 20 min.", "r²SCAN relaxation, 3 runs (spin-polarised): from 2.0 min (10 atoms, 180 k-points, 8 steps) to 5.2 min (40 atoms, 60 k-points, 6 steps) on 16 vCPUs (Intel Xeon), summing to 10 min.", "r²SCAN single point with band energies, 5 runs (10 atoms, spin-polarised): from 37 s (294 k-points, bands at 19 k-points) to 2.0 min (960 k-points, bands at 30 k-points) on 16 vCPUs, summing to 6.9 min.", "r²SCAN+SOC single point with band energies, 2 runs (10 atoms, 294 k-points): 1.7 min (bands at 19 k-points) and 4.0 min (with a search for the band edges over many further k-points) on 16 vCPUs (Intel Xeon).", "Together these used 12 vCPU-hours."]}}